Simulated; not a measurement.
{"formula": "Cs2MgGe3Se8", "space_group": "P2_12_12_1", "property": "the band gap in LAK, TASK, mTASK or HLE17, semilocal stand-ins for a hybrid", "method": {"name": "a meta-GGA made for gaps, starting from the crystal as relaxed in r²SCAN+rVV10", "program": "VASP 6.6.1", "settings": {"functional": "TASK"}, "run_in": "TASK", "in_general": "Each meta-GGA is self-consistent on the ground state's structure and magnetic order, without spin–orbit coupling. Against measured gaps, our mean signed errors for s–p semiconductors and for insulators over 4.5 eV were: TASK +0.1 and −0.5 eV, mTASK +0.4 and +0.5, LAK −0.2 and −2.4, HLE17 −0.3 and −1.7, and r²SCAN −0.6 and −2.5. All were low for oxides with empty d shells, and TASK averaged −0.7 in oxides and fluorides. VASP gives the levels, and our own scripts find the band edges. Any check in GPAW calls Libxc through a wrapper of our own for LAK and HLE17, and makes some of its PAW files afresh."}, "structure": {"cell": {"a": 7.677, "b": 12.608, "c": 17.796}, "sites": [["Cs", "4a", 0.2292, 0.1865, 0.3487], ["Cs", "4a", 0.243, 0.122, 0.947], ["Mg", "4a", 0.0151, 0.0013, 0.6531], ["Ge", "4a", 0.0136, 0.5252, 0.3459], ["Ge", "4a", 0.2363, 0.5527, 0.6767], ["Ge", "4a", 0.241, 0.5614, 0.0168], ["Se", "4a", -0.0026, 0.4007, 0.4496], ["Se", "4a", 0.0066, 0.9105, 0.2632], ["Se", "4a", 0.0074, 0.1247, 0.7679], ["Se", "4a", 0.0145, 0.1226, 0.5361], ["Se", "4a", 0.2203, 0.3688, 0.6409], ["Se", "4a", 0.2321, 0.1324, 0.151], ["Se", "4a", 0.2342, 0.3774, 0.0512], ["Se", "4a", 0.2397, 0.3703, 0.8427]], "relaxed_in": "r²SCAN+rVV10", "starting_structure": "a measured one from the Crystallography Open Database"}, "values": {"band_gap_in_TASK_in_eV": 2.5, "excess_of_the_least_direct_gap_over_the_band_gap_in_TASK_in_eV": 0.01}, "notes_on_the_results": {"notes": ["Band gap in TASK, by VASP, on the structure that r²SCAN+rVV10 gave: 2.50 eV, indirect, from Γ to a point near k = (0, 0.44, 0). At their nearest, the two edges' k-points lie 0.22 Å⁻¹ apart. The least direct gap is 2.51 eV, at a point near k = (0, 0.39, 0). Here k is in the reciprocal axes of the conventional cell.", "Band gap in r²SCAN+rVV10 itself, by our DFT code in the ground state: 1.88 eV, direct, at Γ."]}, "run_times": {"this_calculation": ["VASP, TASK ground state and band-edge search (56 atoms, 8 k-points): 94 min on 60 vCPUs (AMD EPYC)."]}}